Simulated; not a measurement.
{"formula": "WRhPd", "space_group": "Cmcm", "property": "orbital make-up of the electronic states", "method": {"name": "r²SCAN, with Löwdin's projections of the states", "program": "our DFT code", "known_error": "In our tests on 61 crystals, our DFT code and VASP agreed within 0.05 eV on a centre and 1 point on a share nine times in ten, but another choice of orbitals often changes a share by 10 to 60% of itself, and typically moves a centre by 0.1 eV, or by 0.3 for an early metal's d and 0.7 for a metal's p."}, "notes": ["Our DFT code projects the states on free atoms' orbitals, made orthogonal by Löwdin's method, and our own script averages over energy, so counts and shares are approximate.", "A shell's centre is the mean energy of the middle 80% of its filled states, over all its element's atoms, and its marks are the means around their 10% and 90% points. Its count includes its share of the bonds, so a formally empty shell has one too.", "Energies are from the Fermi level, and states are counted down to −12 eV, or −17 for W 5d. A shell may have gaps between its marks, so its centre is a mean and needn't be a level. Weight in a distant band can pull a mark far out, and the centre too.", "Densities of states are of both spins, and are converged to about 5%, except beside narrow peaks and in dips. Those at the Fermi level are averaged over about 0.1 eV, so beside a steep edge they take in its tail.", "The rest of the states lies in shells that aren't named, such as most elements' outer s, or in no orbital, as between the atoms. Most metals' empty p shells aren't projected on, so their neighbours' counts and shares take in part of that weight.", "These states are calculated without spin–orbit coupling, which would split W 5d."], "structure": {"cell": {"a": 2.751, "b": 14.336, "c": 4.427}, "sites": [["W", "4c", 0, 0.1084, 0.25], ["Rh", "4c", 0, 0.4461, 0.25], ["Pd", "4c", 0, 0.7768, 0.25]], "relaxed_in": "r²SCAN", "starting_structure": "a calculated one from the Alexandria database"}, "values": {"filled_shells": {"W 5d": {"electrons_per_atom": 4.8, "centre_eV": -3.0, "lower_mark_eV": -5.6, "upper_mark_eV": -0.6}, "Rh 4d": {"electrons_per_atom": 8.2, "centre_eV": -3.18, "lower_mark_eV": -5.5, "upper_mark_eV": -1.0}, "Pd 4d": {"electrons_per_atom": 9.2, "centre_eV": -3.64, "lower_mark_eV": -5.7, "upper_mark_eV": -1.4}}, "states_at_the_fermi_level_per_eV_per_atom": 0.59, "mean_states_per_eV_per_atom_in_ranges_from_the_fermi_level": {"−1.5 to 0 eV": 0.93, "−0.3 to 0 eV": 0.68, "0 to 0.3 eV": 0.54, "0 to 1.5 eV": 0.57}, "shares_at_the_fermi_level_percent": {"W 5d": 43, "Rh 4d": 24, "Pd 4d": 19, "the rest": 15}, "states_at_the_fermi_level_per_eV_per_atom_of_its_element": {"W 5d": 0.75, "Rh 4d": 0.42, "Pd 4d": 0.34}}, "ground_state": {"method": "r²SCAN", "program": "our DFT code", "energy_above_hull_meV_per_atom": 15, "magnetic_order": "none"}, "notes_on_the_results": {"notes": ["Within 1.5 eV of the Fermi level the density of states, per eV and atom and averaged over about 0.1 eV, is highest (1.43) at the lower end of that range. Within 1.5 eV of the Fermi level it is lowest (0.41) at +1.15 eV."]}, "run_times": {"this_property": ["Our DFT code, r²SCAN single point with density of states (6 atoms, 1,352 k-points, 8,640-point k-mesh for the density of states): 36 s on 16 vCPUs (AMD EPYC)."]}}